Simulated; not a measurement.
{"material": "amorphous Si₃N₄", "defect": "interstitial H", "method": "These results are calculated by density functional theory, in the hybrid HSE06 unless a key names another functional. The film is modelled by 6 periodic cells, with no surface, which were chosen from 32 for a low energy, a wide gap and few dangling bonds. First learned NEP potentials quenched them from the melt at about 20 K/ps and a chosen density, with springs against gas molecules, and the learned PET-MAD-S 1.6 annealed those. r²SCAN then aged each by keeping whichever of over 100 local disturbances lowered it, and r²SCAN+rVV10 relaxed it to zero stress. Plain r²SCAN then relaxed its atoms once more. Each site is a random hollow of a cell. The film only relaxes about the defect, and isn't melted or annealed with it, so an impurity that was there during growth may be bonded otherwise. The search can move the defect by a bond or more, and to another place at each charge. Our plane-wave PAW DFT code relaxed each charge at fixed volume and spin, first in r²SCAN (500 eV) from distorted starts and from the neighbouring charges' structures, and then in HSE06 (450 eV) from the best of those, at Γ. Spin–orbit coupling and zero-point motion are left out. Charged cells have Kumagai and Oba's correction, and vertical levels that of Gake et al., both in our own code, with the film's dielectric constants from perturbation theory in r²SCAN, at Γ in one to three of its cells.", "known_error": "In our tests, mostly on vacancies, H and main-group guests in oxides and nitrides, a site's thermodynamic level in HSE06 moved by 0.05 eV in VASP at the same structures (root mean square), by 0.2 in a cell four times as large, and by 0.2 with 60% more starts, which moved a mean of six sites by 0.1. Most hardly moved, and a few by 1 eV or more. Those starts moved HSE06's vertical levels by 0.4 eV, and formation energies in both HSE06 and r²SCAN by 0.2, apart from two sites in Si₃N₄. Where we compared them, HSE06's gaps of such cells lay from about 1.5 eV under measured ones (SiO₂ and AlN) to about 1 over (Nb₂O₅), so whether a level near an edge is in a real film's gap isn't settled.", "check_against_measurements": "We found no measured level of an identified defect in an amorphous nitride. In HSE06, eleven vertical levels in amorphous oxides were 0.9 eV from measured absorption, photoemission and detrapping energies (root mean square), which misses our bar of 0.6, though an absorption also has the attraction that these leave out. The error in a change was 1.2 eV, against 2.1 for predicting none. HSE06's thermodynamic levels in two silicate glasses failed against redox potentials in melts: under 80% of pairs were in order, and changes were worse than predicting none. A melt compensates each charge and these cells don't, and the errors follow the defect's charge, by about 1 eV for each unit.", "definitions": "A level is the Fermi level at which two relaxed charges are equal in energy, whatever barrier lies between them. A vertical level keeps the atoms of its first charge, and has no attraction between electron and hole. Each method's edges are its own highest filled and lowest empty levels of the same cell with nothing added. They can be tail states, and they and the film's own traps can lie on the miscoordinated atoms that a fast quench leaves. U is the level at which a charge gains an electron less that at which it loses one. It is given only at sites where every carrier is on or beside the defect, so its mean needn't be the difference of the mean levels. A carrier counts as spread if under about half of it lies in a sphere of 15 atoms' volume. So small a cell can't hold a shallow, hydrogen-like state. A state with no unpaired electron is spin-restricted. Each method has its own state of each charge, which is the lowest that it found, except that one with a spread carrier has to be 0.7 eV lower to count, and one with a carrier trapped elsewhere 0.5 eV. Charges that weren't tried can be lower, as the film itself can trap further carriers. A bond is any contact within 0.45 Å of the covalent radii's sum that no third atom bridges at over 80°. Formation energies have the Fermi level at the method's own valence edge, and exchange atoms with H₂ molecules. They leave out what the glass itself gained, where undoing the defect shows a gain. An atom's spin or share is that in its Voronoi cell.", "charges_tried": ["+1", "0", "−1"], "site": "4 of 12", "place_angstrom": [6.31, 0.37, 0.76], "the_host_cells_atoms_by_number_of_bonds_in_r2scan": {"N": {"2": 3, "3": 56, "4": 5}, "Si": {"4": 46, "5": 2}}, "structure_before_relaxing_made_from_the_r2scan_host": {"lattice_angstrom": [[10.895, -0.11, -0.23], [-0.111, 10.593, 0.037], [-0.231, 0.037, 10.568]], "positions_angstrom": {"N1": [8.18, 4.23, 0.93], "N2": [6.52, 0.1, 9.46], "N3": [7.82, 9.2, 4.79], "N4": [3.16, 2.53, 0.58], "N5": [0.16, 4.86, 8.09], "N6": [5.73, 0.32, 6.84], "N7": [5.23, 3.56, 2.25], "N8": [5.9, 0.13, 4.06], "N9": [1.57, 10.33, 7.78], "N10": [7.11, 6.58, 0.59], "N11": [5.29, 4.15, 7.15], "N12": [2.09, 9.65, 10.44], "N13": [7.27, 9.54, 2.02], "N14": [4.32, 7.58, 6.56], "N15": [3.23, 3.65, 5.17], "N16": [2.48, 4.24, 2.72], "N17": [7.47, 2.34, 8.16], "N18": [1.25, 0.19, 2.22], "N19": [9.86, 2.35, 6.88], "N20": [9.54, 6.27, 9.98], "N21": [8.59, 1.46, 0.4], "N22": [4.88, 6.47, 9.06], "N23": [1.02, 7.09, 6.51], "N24": [9.58, 3.28, 4.01], "N25": [4.81, 5.26, 4.49], "N26": [6.9, 1.74, 2.34], "N27": [1.92, 1.7, 6.45], "N28": [6.91, 8.38, 7.76], "N29": [8.71, 10.39, 7.96], "N30": [4.51, 9.2, 8.72], "N31": [4.66, 8.19, 0.63], "N32": [4.71, 6.1, 1.79], "N33": [8.92, 7.16, 2.11], "N34": [7.29, 5.13, 8.63], "N35": [2.18, 9.92, 4.8], "N36": [9.76, 3.53, 9.56], "N37": [10.87, 2.75, 1.55], "N38": [7.17, 5.26, 3.31], "N39": [8.37, 8.78, 10.25], "N40": [5.85, 2.62, 10.38], "N41": [7.79, 4.11, 5.99], "N42": [1.22, 1.8, 4.05], "N43": [1.27, 2.48, 8.97], "N44": [5.33, 8.03, 3.6], "N45": [9.33, 7.93, 6.5], "N46": [3.6, 4.05, 9.38], "N47": [-0.28, 8.82, 8.97], "N48": [2.66, 8.55, 2.48], "N49": [1.31, 4.8, 0.21], "N50": [10.42, 10.21, 5.78], "N51": [2.99, 6.85, 4.39], "N52": [9.47, 0.51, 3.03], "N53": [5.72, 2.46, 4.88], "N54": [2.82, 5.52, 7.28], "N55": [0.02, 5.5, 2.73], "N56": [2.38, 7.81, 8.79], "N57": [3.78, 1.49, 3.0], "N58": [8.13, 1.24, 5.53], "N59": [3.88, 1.31, 8.79], "N60": [9.49, 5.95, 4.81], "N61": [0.95, 4.51, 5.32], "N62": [0.29, 7.95, 4.06], "N63": [0.25, 8.2, 1.18], "N64": [6.75, 6.78, 5.57], "Si65": [7.53, 9.54, 8.91], "Si66": [2.08, 3.61, 10.06], "Si67": [6.29, 0.96, 5.51], "Si68": [5.5, 5.11, 2.94], "Si69": [5.27, 7.87, 7.98], "Si70": [10.62, 7.15, 2.35], "Si71": [8.03, 5.71, 1.96], "Si72": [4.94, 7.01, 5.02], "Si73": [5.34, 6.65, 0.23], "Si74": [1.35, 0.1, 6.06], "Si75": [7.65, 8.09, 6.18], "Si76": [7.79, 5.53, 4.99], "Si77": [4.2, 5.05, 8.19], "Si78": [5.13, 0.16, 8.33], "Si79": [10.46, 7.28, 5.35], "Si80": [6.63, 3.06, 1.33], "Si81": [-0.21, 3.17, 8.38], "Si82": [4.85, 3.74, 5.55], "Si83": [8.1, 0.59, 1.91], "Si84": [1.75, 2.88, 5.28], "Si85": [2.38, 0.58, 3.5], "Si86": [2.02, 8.28, 4.08], "Si87": [7.11, 1.65, 9.69], "Si88": [3.44, 8.7, 9.91], "Si89": [10.62, 5.05, 9.49], "Si90": [6.99, 3.97, 7.55], "Si91": [8.9, 2.9, 5.45], "Si92": [9.89, 9.35, 7.28], "Si93": [9.53, 2.9, 0.5], "Si94": [7.93, 5.56, 10.0], "Si95": [7.91, 8.21, 1.15], "Si96": [9.12, -0.08, 4.68], "Si97": [0.98, 4.37, 1.87], "Si98": [1.35, 9.15, 8.96], "Si99": [4.19, 7.75, 2.26], "Si100": [2.68, 7.22, 7.19], "Si101": [3.54, 2.98, 2.14], "Si102": [11.0, 1.32, 2.58], "Si103": [2.93, 5.1, 4.26], "Si104": [5.48, 1.63, 3.37], "Si105": [6.51, 9.3, 3.63], "Si106": [1.56, 9.36, 1.39], "Si107": [1.18, 5.39, 6.84], "Si108": [2.27, 1.35, 8.1], "Si109": [10.42, 4.69, 4.07], "Si110": [8.53, 1.32, 7.27], "Si111": [9.9, 7.98, 10.1], "Si112": [4.21, 2.55, 9.93], "H113": [6.31, 0.37, 0.76]}}, "gap_in_hse06_ev": 4.14, "gap_in_r2scan_ev": 3.26, "levels": [{"charges": "+1/0", "above_valence_edge_in_hse06_ev": 2.38, "below_conduction_edge_in_hse06_ev": 1.76, "above_valence_edge_in_r2scan_ev": 1.73, "notes_on_hse06": ["Here a carrier lies mainly on the film's atoms beyond the defect's first neighbours at charge 0, in a trap that the film has anyway or that the defect made."]}, {"charges": "0/−1", "above_valence_edge_in_hse06_ev": 2.28, "below_conduction_edge_in_hse06_ev": 1.85, "above_valence_edge_in_r2scan_ev": 2.04, "notes_on_hse06": ["Here a carrier lies mainly on the film's atoms beyond the defect's first neighbours at charge 0 and −1, in a trap that the film has anyway or that the defect made."]}, {"charges": "+1/−1", "above_valence_edge_in_hse06_ev": 2.33, "below_conduction_edge_in_hse06_ev": 1.81, "above_valence_edge_in_r2scan_ev": 1.88, "notes_on_hse06": ["Here a carrier lies mainly on the film's atoms beyond the defect's first neighbours at charge −1, in a trap that the film has anyway or that the defect made."]}], "states_in_hse06": [{"charge": "+1", "unpaired_electrons": 0, "carriers": "on or beside the defect", "lowest_of_the_charges_tried_at_fermi_levels": "below 2.33 eV", "formation_energy_in_hse06_ev": -1.69, "formation_energy_in_r2scan_ev": -1.0, "correction_included_in_hse06_ev": 0.25, "bonds_of_the_added_H": "N at 1.02 Å", "unpaired_electrons_tried_in_either_method": [0], "starts": {"HSE06": 1, "r²SCAN": 15}, "largest_force_ev_per_angstrom": 0.032, "relaxed_positions_of_atoms_that_moved_over_0.15_angstrom": {"N6": [5.88, 0.32, 6.9], "H113": [6.38, -0.3, -0.18]}}, {"charge": "0", "unpaired_electrons": 1, "carriers": "some trapped elsewhere in the film", "formation_energy_in_hse06_ev": 0.7, "formation_energy_in_r2scan_ev": 0.72, "bonds_of_the_added_H": "N at 1.02 Å", "atoms_with_most_spin": [{"atom": "Si80", "spin": 0.47, "from_the_added_atom_angstrom": 3.7, "bonds": "N at 1.70, N at 1.72, N at 1.75 Å"}, {"atom": "N1", "spin": 0.14, "from_the_added_atom_angstrom": 5.3, "bonds": "Si at 1.72, Si at 1.77, Si at 1.80 Å"}], "other_minima": [{"uncorrected_energy_over_this_in_hse06_ev": 1.71, "unpaired_electrons": 1, "carriers": "on or beside the defect"}], "unpaired_electrons_tried_in_either_method": [1], "starts": {"HSE06": 3, "r²SCAN": 28}, "largest_force_ev_per_angstrom": 0.026, "relaxed_positions_of_atoms_that_moved_over_0.15_angstrom": {"N1": [8.59, 4.47, 0.85], "N6": [5.9, 0.29, 6.93], "N7": [5.06, 3.42, 2.46], "N20": [9.6, 6.35, 9.81], "Si80": [6.43, 3.08, 1.43], "Si101": [3.42, 2.89, 2.2], "H113": [6.4, -0.29, -0.15]}}, {"charge": "−1", "unpaired_electrons": 0, "carriers": "some trapped elsewhere in the film", "lowest_of_the_charges_tried_at_fermi_levels": "above 2.33 eV", "formation_energy_in_hse06_ev": 2.98, "formation_energy_in_r2scan_ev": 2.76, "correction_included_in_hse06_ev": 0.29, "bonds_of_the_added_H": "N at 1.02 Å", "trapped_pairs": [{"what": "a pair of electrons", "mainly_on": [{"atom": "Si80", "share": 0.3, "from_the_added_atom_angstrom": 3.8, "bonds": "N at 1.75, N at 1.75, N at 1.79 Å"}, {"atom": "N1", "share": 0.12, "from_the_added_atom_angstrom": 5.4, "bonds": "Si at 1.71, Si at 1.75, Si at 1.78 Å"}]}], "other_minima": [{"uncorrected_energy_over_this_in_hse06_ev": 0.62, "unpaired_electrons": 0, "carriers": "on or beside the defect"}], "unpaired_electrons_tried_in_either_method": [0], "starts": {"HSE06": 2, "r²SCAN": 16}, "largest_force_ev_per_angstrom": 0.033, "relaxed_positions_of_atoms_that_moved_over_0.15_angstrom": {"N1": [8.73, 4.52, 0.83], "N6": [5.88, 0.28, 6.91], "N7": [4.98, 3.35, 2.52], "N20": [9.61, 6.38, 9.76], "N57": [3.69, 1.35, 3.02], "Si68": [5.63, 4.96, 2.83], "Si80": [6.39, 3.23, 1.43], "Si87": [7.11, 1.78, 9.77], "Si101": [3.39, 2.85, 2.21], "Si103": [3.07, 5.1, 4.13], "H113": [6.4, -0.28, -0.15]}}]}